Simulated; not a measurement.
{"formula": "Ca4AsSe2Cl", "space_group": "I4/mmm", "property": "refractive index and optical absorption", "method": {"name": "r²SCAN+rVV10 by independent particles, moved to HSE06's gap, without excitons, local fields, phonons or spin–orbit coupling", "program": "dft", "known_error": "In our tests on 54 crystals with direct gaps over 1.2 eV, it missed the refractive index measured below the gap by 3% on average, while Abbe numbers were about a quarter too high, and absorption near the edge was often only half the measured."}, "notes": ["The onsets share the error of HSE06's gap. In our tests on 150 semiconductors to which it gave 1 to 4 eV, HSE06 missed the measured gap by 0.3 eV on average, and was up to about 1 eV too narrow in ionic ones.", "The remaining notes are on the crystal's structure and ground state.", "The gap in r²SCAN+rVV10 is typically 20 to 30% too narrow, by our tests."], "caution": "Some of these results are doubtful; see the notes after them.", "values": {"refractive_index_at_long_wavelengths": 2.33, "electronic_permittivity": 5.42, "refractive_index_at_589_nm": 2.55, "refractive_index_at_589_nm_by_polarisation": {"across c": 2.5, "along c": 2.64}, "birefringence_at_long_wavelengths": 0.035, "birefringence_at_589_nm": 0.132, "abbe_number": null, "onset_of_direct_absorption_at_1_per_μm_eV": 2.28, "onset_above_band_gap_eV": 0.06, "onset_of_direct_absorption_at_10_per_μm_eV": 2.98, "direct_absorption_at_589_nm_per_μm": 0, "efficiency_of_an_ideal_solar_cell_0.5_μm_thick_by_direct_absorption_percent": 16.0}, "structure": {"cell": {"a": 5.866, "c": 11.932}, "sites": [["Ca", "4c", 0, 0.5, 0], ["Ca", "4e", 0, 0, 0.2373], ["As", "2a", 0, 0, 0], ["Se", "4d", 0, 0.5, 0.25], ["Cl", "2b", 0, 0, 0.5]], "relaxed_in": "r²SCAN+rVV10", "starting_structure": "a calculated one from the Alexandria database"}, "ground_state": {"method": "r²SCAN+rVV10", "program": "dft", "energy_above_hull_meV_per_atom": 3, "magnetic_order": "none"}, "notes_on_the_results": {"notes": ["Every transition is moved up by 0.49 eV, which makes the least direct gap 2.23 eV, as in HSE06. That is also its band gap, to within 0.02 eV.", "The transition across r²SCAN+rVV10's least direct gap, at Γ, is forbidden or nearly so: its Kane energy 2|p|²/m is under 0.01 eV. The first transition at that point whose mean Kane energy is 1 eV or more lies 1.22 eV higher.", "Some polarisation reaches 1 per μm at 2.25 eV, and at 2.53 eV all of them do, a spread of 0.28 eV. By axis, it is first reached at 2.53 eV across c and 2.25 eV along c.", "Up to 9 eV, the mean ε₂, smoothed by 0.1 eV, has a peak of 7.3 at 6.7 eV.", "The mean index rises by 0.2168 from 656 to 486 nm, for an Abbe number of 7.2, which doesn't count, since the crystal absorbs at or near those wavelengths.", "Sunlight (AM1.5G) offers 10.2 mA/cm² above the band gap of 2.22 eV, of which a film 500 nm thick on a mirror, with no reflection at its front, absorbs 9.1. With only the radiative loss of a perfect absorber with that gap, a film's efficiency would be 16.0%.", "Spin–orbit coupling, which is left out, narrows the band gap by 0.06 eV, and may move the onsets by as much."]}, "run_times": {"this_property": ["HSE06 single point with band energies (8 atoms, 75 k-points, bands at 3 k-points): 26 s on 16 vCPUs (Intel Xeon).", "r²SCAN+rVV10 single point with independent-particle optics (8 atoms, 75 k-points, 105 bands, k·p interpolation between the k-points): 41 s on 4 vCPUs (Intel Xeon).", "r²SCAN+rVV10 single point with independent-particle optics (8 atoms, 75 k-points, 1 k-point for the optics, 35 empty bands): 18 s on 4 vCPUs (Intel Xeon).", "Together these used 11 vCPU-minutes."]}}